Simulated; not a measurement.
{"formula": "La5Si3N9", "space_group": "Cmce", "property": "spin–orbit splittings at the band edges", "method": {"name": "r²SCAN with spin–orbit coupling", "program": "dft", "known_error": "In our tests on 11 semiconductors with no atom heavier than tellurium, r²SCAN's split-off energies were typically 5% under the measured ones (in Carrier and Wei, arXiv:cond-mat/0403409), while its gaps are usually too narrow, and its spin splittings have had only one test against measurement (Sakano et al., arXiv:1205.3005)."}, "notes": ["The bands, and so the gap, were made self-consistent with spin–orbit coupling, with no atom moved.", "The crystal has an inversion, which with time reversal keeps every level twofold, so no band's spins are split.", "Coordinates of k are in the reciprocal axes of the conventional cell.", "The remaining notes are on the crystal's structure and ground state.", "The gap in r²SCAN is typically 20 to 30% too narrow, by our tests."], "values": {"r²SCAN_gap_without_the_coupling_eV": 2.29, "r²SCAN_gap_with_the_coupling_eV": 2.29, "valence_top_at": "zone-boundary point k = (0, 1, 0)", "conduction_bottom_at": "zone-boundary point k = (0, 1, 0)", "valence_spin_splitting_meV": 0, "valence_spin_splitting_coefficient_α_eV_Å": 0, "conduction_spin_splitting_meV": 0, "conduction_spin_splitting_coefficient_α_eV_Å": 0}, "structure": {"cell": {"a": 10.677, "b": 11.435, "c": 16.032}, "sites": [["La", "8d", 0.2068, 0, 0], ["La", "8f", 0, 0.0038, 0.3863], ["La", "8f", 0, 0.0179, 0.8378], ["La", "16g", 0.2106, 0.2436, 0.6305], ["Si", "8e", 0.25, 0.0357, 0.25], ["Si", "8f", 0, 0.2223, 0.2737], ["Si", "8f", 0, 0.2381, 0.4824], ["N", "8f", 0, 0.1365, 0.0444], ["N", "8f", 0, 0.1626, 0.7056], ["N", "8f", 0, 0.2299, 0.8757], ["N", "16g", 0.1246, 0.1304, 0.2575], ["N", "16g", 0.1312, 0.1471, 0.4996], ["N", "16g", 0.2382, 0.0354, 0.8453]], "relaxed_in": "r²SCAN", "starting_structure": "a calculated one from the Materials Project"}, "ground_state": {"method": "r²SCAN", "program": "dft", "energy_above_hull_meV_per_atom": 0, "magnetic_order": "none"}, "notes_on_the_results": {"notes": ["Without the coupling, neither edge is a threefold level that lies clear of the other bands, so no split-off energy is given."]}, "run_times": {"this_property": ["r²SCAN+SOC single point with band energies (68 atoms, 16 k-points, with a search for the band edges over many further k-points): 2.0 min on 16 vCPUs (AMD EPYC)."]}}